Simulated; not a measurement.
{"formula": "Ba3Pt2Zn4", "space_group": "C2/m", "property": "Bader charges", "method": {"name": "r²SCAN, with Bader's analysis of the density", "program": "our DFT code", "known_error": "In our tests on over 100 crystals, our DFT code's and VASP's mean charges of an element differed by 0.01 e in the median, and by about 0.3 e at most, in perchlorates, where our DFT code's match a calculation with all the electrons."}, "notes": ["Sites are numbered by element in the order of the structure's list, and are given only where an element's atoms differ by 0.05 e or more.", "A Bader charge is not an oxidation state: in a salt it's usually smaller, and in an alloy it also counts how the atoms share the space.", "Our own script averages the atoms' charges, and gives any maximum of the density on a bond between two like atoms of a non-metal or metalloid to those atoms.", "Electrons between the atoms, as in an electride, count as an atom's unless the density has a maximum there.", "The values leave out spin–orbit coupling."], "structure": {"cell": {"a": 12.167, "b": 4.425, "c": 9.125, "beta": 101.08}, "sites": [["Ba", "2a", 0, 0, 0], ["Ba", "4i", 0.33, 0, 0.343], ["Pt", "4i", 0.3866, 0, 0.7255], ["Zn", "4i", 0.0538, 0, 0.3781], ["Zn", "4i", 0.2781, 0, 0.9382]], "relaxed_in": "r²SCAN", "starting_structure": "a calculated one from the Alexandria database"}, "values": {"mean_charges_e": {"Ba": 1.23, "Pt": -1.39, "Zn": -0.23}, "charges_of_unlike_sites_e": {"Zn1": -0.14, "Zn2": -0.32}, "mean_basin_volumes_Å3": {"Ba": 27.9, "Pt": 32.6, "Zn": 23.0}}, "ground_state": {"method": "r²SCAN", "program": "our DFT code", "energy_above_hull_meV_per_atom": 37, "magnetic_order": "none"}, "run_times": {"this_property": ["Our DFT code, r²SCAN single point with Bader charges (9 atoms, 400 k-points): 16 s on 16 vCPUs (AMD EPYC)."]}}